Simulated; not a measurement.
{"formula": "SrRhCu2", "space_group": "R3m", "property": "plasma frequency and Fermi velocity", "method": {"name": "r²SCAN", "program": "The DFT code and BoltzTraP2 26.3.1", "known_error": "In our tests on 28 metals, its plasma frequencies missed the measured ones by 13% in the median and were mostly too high, most of all in the magnets Fe and FeSn, at 1.7 and 2.6 times the measured."}, "notes": ["BoltzTraP2 interpolated the bands from 264 irreducible k-points. The sums over the Fermi surface are at 300 K, without spin–orbit coupling. The plasma frequency is Drude's, unscreened. All electrons are taken to have one mean free path λ, which isn't calculated. Correlations that make electrons heavier are left out."], "values": {"plasma_frequency_eV": 4.61, "rms_fermi_velocity_1e5_m_per_s": 6.06, "resistivity_times_mean_free_path_1e-16_ohm_m2": 14.4, "lowest_plasma_frequency_eV": 2.98, "highest_plasma_frequency_eV": 5.23, "resistivity_times_mean_free_path_along_best_axis_1e-16_ohm_m2": 10.9, "resistivity_times_mean_free_path_along_worst_axis_1e-16_ohm_m2": 40.2}, "structure": {"cell": {"a": 4.26, "c": 15.482}, "sites": [["Sr", "3a", 0, 0, 0], ["Rh", "3a", 0, 0, 0.1876], ["Cu", "3a", 0, 0, 0.504], ["Cu", "3a", 0, 0, 0.814]], "relaxed_in": "r²SCAN", "starting_structure": "a calculated one from the Alexandria database"}, "ground_state": {"method": "r²SCAN", "program": "dft", "energy_above_hull_meV_per_atom": 44, "magnetic_order": "none"}, "notes_on_the_results": {"notes": ["The plasma frequency is 5.23 eV in the ab plane and 2.98 along c, with a root mean square of 4.61. On their own k-mesh, these sums have 0.45 states per eV and atom at the Fermi level.", "The resistivity times λ is 10.9 × 10⁻¹⁶ Ω m² in the ab plane and 40.2 along c, with a harmonic mean of 14.4."]}, "run_times": {"this_property": ["r²SCAN single point with band energies, 3 runs (4 atoms, 675 k-points): from 19 s (bands at 264 k-points) to 22 s (bands at 320 k-points) on 4 vCPUs (AMD EPYC), summing to 61 s.", "BoltzTraP2, band interpolation and Boltzmann transport, 2 runs (4 atoms, 3 bands): 7 s (133 irreducible k-points) and 7 s (264 irreducible k-points) on 4 vCPUs (AMD EPYC).", "Together these used 5.0 vCPU-minutes."]}}